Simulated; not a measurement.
{"formula": "AsTeSe2", "space_group": "P1", "property": "piezoelectric response", "method": {"name": "r²SCAN+rVV10, from the Berry phases and stresses of strained cells, the Born charges and the vibrations at Γ, at 0 K, with the response to a field in r²SCAN", "program": "dft", "known_error": "In our tests of r²SCAN on three crystals like wurtzite, d₃₃ was 2 to 20% from the measured one, and a soft crystal's coefficients, or those whose electrons' and atoms' parts largely cancel, can be much further off."}, "notes": ["The coefficients are the independent ones of one domain, in Voigt's notation, with x along a and y in the plane of a and b. e is for a held strain, and d for a free crystal.", "The values leave out spin–orbit coupling.", "The remaining notes are on the crystal's structure and ground state.", "Without spin–orbit coupling, a narrow gap in r²SCAN+rVV10 of a compound of Sb, Te, Hg or Tl can be too wide as well as too narrow."], "caution": "The crystal's structure or ground state is in some doubt; see the notes after the results.", "structure": {"cell": {"a": 4.731, "b": 6.494, "c": 9.32, "alpha": 83.84, "beta": 103.87, "gamma": 113.53}, "sites": [["As", "1a", 0, 0, 0], ["As", "1a", 0.3457, 0.4919, 0.7896], ["Te", "1a", 0.1882, 0.0903, 0.4046], ["Te", "1a", 0.127, 0.4928, 0.3755], ["Se", "1a", -0.1098, 0.4771, 0.5986], ["Se", "1a", 0.0659, 0.3917, -0.0098], ["Se", "1a", 0.5315, 0.8936, 0.8015], ["Se", "1a", 0.7211, 0.8827, 0.1993]], "relaxed_in": "r²SCAN+rVV10", "starting_structure": "a calculated one from the Alexandria database"}, "values": {"largest_longitudinal_e_C_per_m2": 0.26, "largest_longitudinal_d_pC_per_N": 19.5, "largest_shear_d_pC_per_N": null, "size_of_hydrostatic_d_pC_per_N": 19.0, "largest_longitudinal_g_mV_m_per_N": 295, "largest_thickness_coupling_k2_percent": 5.4, "largest_shear_thickness_coupling_k2_percent": 3.8, "largest_clamped_film_e31f_C_per_m2": 0.16, "largest_harvesting_figure_GPa": 0.3, "e_C_per_m2": {"e11": -0.18, "e12": -0.04, "e13": -0.05, "e14": -0.07, "e15": -0.07, "e16": 0.02, "e21": 0.02, "e22": -0.03, "e23": -0.03, "e24": 0.02, "e25": -0.07, "e26": -0.05, "e31": -0.01, "e32": -0.09, "e33": -0.04, "e34": -0.07, "e35": -0.08, "e36": -0.04}, "d_pC_per_N": null}, "ground_state": {"method": "r²SCAN+rVV10", "program": "dft", "energy_above_hull_meV_per_atom": 67, "magnetic_order": "none"}, "notes_on_the_results": {"notes": ["Elastic constants, with the atoms free and no field: C₁₁ = 10.3, C₁₂ = 7.3, C₁₃ = 3.3, C₂₂ = 29.8, C₂₃ = 9.7, C₃₃ = 14.0, C₄₄ = 10.4, C₅₅ = 9.6 and C₆₆ = 5.4 GPa, among others.", "The longitudinal e is largest in size along (x, y, z) = (0.69, 0.39, 0.61), at −0.26 C/m². Of that, +0.32 comes from the electrons with the atoms held, and −0.58 from the atoms' shifts.", "A plate's most nearly longitudinal thickness vibration has a coupling k² of up to 5.4%, with the plate's normal along (x, y, z) = (0.99, −0.13, 0.06). Along it, the static permittivity with the cell held is 7.0, and the stiffness against stretching is 11 GPa. A shear thickness vibration's k² is up to 3.8%, with the normal along (x, y, z) = (1.00, 0.03, −0.09). Its motion is along (x, y, z) = (0.76, 0.21, 0.62), with an e of 0.16 C/m² in size and a stiffness at zero field of 10.0 GPa. The static permittivity along that normal is 7.3.", "In a film that its substrate holds in the plane, the transverse coefficient e₃₁,f, which is the charge on its faces for a stretch in the plane, is up to 0.16 C/m² in size, with the film's normal along (x, y, z) = (−0.78, 0.47, 0.40). With that normal, e₃₁,f is −0.16 C/m² for a stretch along (x, y, z) = (0.18, 0.79, −0.58), against +0.07 for one across that. Of the −0.16, −0.12 comes from the electrons with the atoms held, and −0.04 from the atoms' shifts. The harvesting figure e₃₁,f²/ε is up to 0.3 GPa, with the normal along (x, y, z) = (−0.85, 0.42, 0.32), where the film's relative permittivity is 8.2.", "The strain coefficients d are too unsure to count one by one, since together they would change by more than a quarter with C₁₁, C₂₂, … C₆₆ each 1 GPa stiffer and the vibrations stiffer by their likely error. Most of that change comes from the elastic constants. So stiffened, the largest shear coefficient would be 18.6 pC/N. The largest longitudinal d is less sensitive, and is 19.5 pC/N in size, with the field along (x, y, z) = (−0.98, 0.21, 0.00). A plate's largest voltage coefficient g is less sensitive, and is 295 mV m/N in size, with the field along (x, y, z) = (−0.98, 0.22, 0.00). The hydrostatic coefficient, which is the polarisation that an equal pressure on all sides gives, is less sensitive, and is 19.0 pC/N in size.", "Those oversensitive figures came out as follows: the largest shear coefficient 25.4 pC/N.", "The remaining notes are on the crystal's structure and ground state.", "The crystal's relaxation moved far from the starting structure."]}, "run_times": {"this_property": ["r²SCAN+rVV10 finite-difference Γ-point phonons with their ground state (8 atoms, 105 k-points): 5.0 min on 16 vCPUs (AMD EPYC).", "r²SCAN DFPT permittivity and Born charges with their ground state (8 atoms, 105 k-points, further k-points of its own for the field's response): 82 s on 16 vCPUs (AMD EPYC).", "r²SCAN+rVV10 single point with Berry-phase polarisation, 13 runs (8 atoms, 168 k-points): 55 to 75 s each on 16 vCPUs (AMD EPYC), summing to 13 min.", "Together these used 5.3 vCPU-hours."]}}